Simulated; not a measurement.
{"formula": "CsLiTiSe3", "space_group": "Cmcm", "property": "effective masses", "method": {"name": "r²SCAN+rVV10 without spin–orbit coupling or phonons, as the bare bands' conductivity masses, averaged over each edge's carriers at 300 K", "program": "The DFT code and BoltzTraP2 26.3.1", "known_error": "In our tests against HSE06 with spin–orbit coupling, r²SCAN's mean masses were 8% off for the electrons of 12 semiconductors and 13% off for the holes of nine, which were mostly too light."}, "notes": ["A carrier's mass is the harmonic mean over directions.", "The distance to the next band is the least at one k-point, among the states within 0.1 eV of the edge.", "Coordinates of k are in the reciprocal axes of the conventional cell."], "caution": "Some of these results are doubtful; see the notes after them.", "structure": {"cell": {"a": 7.202, "b": 12.791, "c": 7.008}, "sites": [["Cs", "4c", 0, 0.2405, 0.25], ["Li", "4c", 0, 0.9331, 0.25], ["Ti", "4c", 0, 0.5547, 0.25], ["Se", "4c", 0, 0.7348, 0.25], ["Se", "8e", 0.2628, 0, 0]], "relaxed_in": "r²SCAN+rVV10", "starting_structure": "a calculated one, made by putting other elements into a structure from the Materials Project or the Crystallography Open Database and relaxing it with the learned potential PET-OMat"}, "values": {"electron_mass_mₑ": 0.77, "electron_masses_by_direction_mₑ": {"along c": 0.38, "along a": 0.83, "along b": 14}, "electron_density_of_states_mass_mₑ": 1.4, "effective_density_of_conduction_states_at_300_K_per_cm3": 4.1e+19, "conduction_bottom_at": "Γ", "distance_to_the_next_conduction_band_eV": 0.64, "hole_mass_mₑ": 0.8, "hole_masses_by_direction_mₑ": {"along c": 0.44, "along b": 0.72, "along a": 10}, "hole_density_of_states_mass_mₑ": 2.3, "effective_density_of_valence_states_at_300_K_per_cm3": 8.6e+19, "valence_top_at": "zone-boundary point k = (0, 1, 0)", "distance_to_the_next_valence_band_eV": 0.04}, "ground_state": {"method": "r²SCAN+rVV10", "program": "dft", "energy_above_hull_meV_per_atom": 26, "magnetic_order": "none"}, "notes_on_the_results": {"notes": ["HSE06 puts the valence top near k = (0.33, 1, 0), so the holes' masses may differ from these.", "The remaining notes are on the crystal's structure and ground state.", "At its size, the gap in r²SCAN+rVV10 is typically 20 to 40% too narrow, by our tests, and can be under half the real one."]}, "run_times": {"this_property": ["r²SCAN+rVV10 single point with band energies, 6 runs (12 atoms, 36 k-points): from 7 s (bands at 39 k-points) to 20 s (bands at 254 k-points) on 16 vCPUs, summing to 75 s.", "r²SCAN+rVV10 single point with band energies (12 atoms, 36 k-points, bands at 1 k-point): 14 s on 4 vCPUs (Intel Xeon).", "BoltzTraP2, band interpolation and Boltzmann transport (12 atoms, 5 bands, 510 irreducible k-points): 16 s on 4 vCPUs (AMD EPYC).", "Together these used 22 vCPU-minutes."]}}